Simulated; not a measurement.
{"fragment": "Mo(acac)3", "formula": "MoC15H21O6", "covered_by": "Si*, 20 in the cell, or 11.4 a nm²", "abbreviations": {"acac": "acetylacetonate, C5H7O2"}, "face": "Mo(110)", "about": "Part of a network of reactions for the thermal atomic layer deposition of Mo on itself. The slab was cut from the crystal at rev-vdW-DF2's lattice (a = 3.149 Å), and is 6.7 Å thick, with its lowest 50% of atoms held. In rev-vdW-DF2's tests of this slab with Cl, CO and an adatom, a finer k-mesh than the energies' moved an energy of adsorption by up to 0.03 eV (1.5%), a wider cell (where the site was the same) by 0.02 eV (0.8%), and more held layers by 0.02 eV (0.9%), where the percentages are of those energies' mean size. ", "method": "Plane-wave PAW DFT in our DFT code. rev-vdW-DF2 made the structures and vibrations, from starts that learned potentials proposed, and r²SCAN+rVV10, optB88-vdW and RPBE are single points on those structures. optB88-vdW is close kin to rev-vdW-DF2, so their agreement shows little. RPBE has no dispersion, so it binds large fragments too weakly, to the slab and to each other. A star marks what is adsorbed. Energies are electronic, with no zero-point energy unless they say so. PET-MAD ran with D3 dispersion. The slab is Mo100, with its lowest 50 atoms held, in a cell of 1.75 nm² by 30 Å, with a dipole correction. Its k-mesh is 2×2 shifted for structures and 3×3 for energies, which are extrapolated from a Gaussian smearing of 0.2 eV. Each energy had a search for lower electronic states. rev-vdW-DF2's also tested for a magnet, and the other methods have spin only where it found one. In a bond or a structure the slab's atoms are marked (s) and the layer's (l), and z is from the slab's highest atom under the layer alone. Atoms count as bonded within 1.22 times the sum of their covalent radii plus 0.1 Å, and hollows of different stacking aren't told apart. Wavenumbers are with the slab held still, so by the reduced mass the stretch of a bond to one of its atoms is too low, by up to about half where that atom is much the lighter. The layer is held still too, so the stretch of a heavy atom's bond to one of its light atoms can be several times too low. The layer serves as the surface. Its atoms stay near their places in the lowest arrangement found in which all touch the slab, and none of the slab's moves by over about 1.8 Å. Each energy is taken against that layer alone. Whatever the equation names is added to the whole layer. Whether such a layer would form, or last at a process's temperature, isn't tested here.", "the_layer_alone_in_rev-vdW-DF2": {"copies_by_their_bonds": {"Si to 3 Mo": 12, "Si to 4 Mo": 8}, "contacts_of_bonding_length_between_copies": {"Si–Si": 28}}, "known_errors": ["Against 9 binding energies of H, O and small molecules on Ru, Rh and Ir, derived from measurements, the mean absolute error was 0.33 eV (29% of the mean size) in rev-vdW-DF2, 0.49 (43%) in r²SCAN+rVV10, 0.33 (29%) in optB88-vdW and 0.29 (25%) in RPBE. In rev-vdW-DF2, all of them were too strong. RPBE's error is mostly that of NH₃ and two alkanes, which it binds too weakly or not at all. In rev-vdW-DF2, 7 differences between them of over 0.2 eV (0.61 on average) were 25% off, and 100% had the right sign. So rev-vdW-DF2 missed our pass mark (0.2 eV and 25%, with differences under 50% off and 85% right in sign). Trends between faces are barely tested. No measured case had a halogen, a precursor or a large ligand, or was on Mo or a compound.", "In all 26 whole reactions that were checked against tabulated enthalpies (of metal halides, carbonyls and RuO₄), all four methods put the way from the gaseous precursor to the film too far uphill, by a mean 1.6 to 1.9 eV a molecule (47% to 57% of the mean size). Their spread doesn't show this error, and how it's shared among the steps is unknown.", "That check is of clean faces. Among spectators only two values were checked, water's binding among O on Ru and CO's barrier to burning among O on Rh (with 0.44 of a layer, against the measured 0.5), and the mean absolute error was 0.18 eV (20% of the mean size) in rev-vdW-DF2, 0.33 (37%) in r²SCAN+rVV10, 0.18 (21%) in optB88-vdW and 0.27 (30%) in RPBE. These are too few for a pass.", "A lower arrangement may exist. A fragment that is no step's reactant has seldom had such a start.", "Of 161 random states and tops on covered faces, a search twice as long from another seed found one lower by over 0.1 eV for 29 (18%), by 1.12 eV at most, and only a higher one for 25. It found one for 1 of the 2 that had none.", "In 14 random cases with no spin in the narrower cells, VASP's r²SCAN+rVV10 gave the saddles' heights over their two ends within 0.008 eV of this program's on average (1.0% of their mean size), and 0.04 eV at worst."], "search": "The learned potential PET-MAD relaxed 112 starts, and then 96 changes to the lowest. The starts brought the free molecule down onto the layer, so a lower form may lie behind a barrier. Another learned potential relaxed the lowest again, with more starts. DFT relaxed 5 of the proposed structures. The given state is from one that was taken from the path of a step.", "reaction": "Mo(acac)3(g) → Mo(acac)3*", "its_energy_eV": {"covered": {"rev-vdW-DF2": -1.66, "r²SCAN+rVV10": -2.08, "optB88-vdW": -1.78, "RPBE": 1.0, "range": "3.08 eV, 189% of their mean size (0.42 eV without RPBE)", "signs": "differ, but only by RPBE's"}, "clean": {"rev-vdW-DF2": -6.83, "r²SCAN+rVV10": -7.29, "optB88-vdW": -6.5, "RPBE": -1.99}}, "rise_from_the_clean_face_eV": {"rev-vdW-DF2": 5.17, "r²SCAN+rVV10": 5.21, "optB88-vdW": 4.72, "RPBE": 2.99, "range": "2.22 eV, 49% of their mean size (0.49 eV without RPBE)", "signs": "agree"}, "in_rev-vdW-DF2": {"bonded": "C to 1 Si (×2); O to 1 Si", "bonded_on_the_clean_face": "Mo to 4 Mo; H to 1 Mo (×3); C to 2 Mo; O to 1 Mo (×5); C to 1 Mo (×5); C to 3 Mo (×2)", "bonds_to_the_slab_Å": {"C22–Si(l)": [2.03], "C24–Si(l)": [1.96], "O29–Si(l)": [1.74]}, "own_bonds_Å": {"C2–C6": 1.5, "Mo1–O7": 2.03, "C6–O7": 1.29, "C6–C8": 1.4, "C8–C10": 1.41, "C10–C11": 1.5, "Mo1–O15": 2.05, "C10–O15": 1.29, "C16–C20": 1.49, "Mo1–O21": 2.08, "C20–O21": 1.27, "C20–C22": 1.47, "C22–C24": 1.53, "C24–C25": 1.52, "Mo1–O29": 2.21, "C24–O29": 1.5, "C30–C34": 1.5, "Mo1–O35": 2.04, "C34–O35": 1.3, "C34–C36": 1.4, "C36–C38": 1.41, "C38–C39": 1.5, "Mo1–O43": 2.04, "C38–O43": 1.29}, "bader_charge_e": -1.34, "bader_charges_e": {"Mo1": 2.04, "C2": 0.02, "C6": 0.71, "O7": -1.11, "C8": -0.05, "C10": 0.74, "C11": 0.02, "O15": -1.13, "C16": 0.0, "C20": 0.8, "O21": -1.15, "C22": -0.52, "C24": -0.2, "C25": 0.02, "O29": -1.29, "C30": 0.01, "C34": 0.7, "O35": -1.14, "C36": -0.05, "C38": 0.73, "C39": 0.01, "O43": -1.13}, "work_function_eV": {"the_layer_alone": 5.12, "with_it": 3.66}, "moment_of_the_cell_μB": 2.83, "structure_Å": "Mo1 0.00 0.00 5.35; C2 1.44 0.91 9.32; H3 0.99 0.08 9.88; H4 2.48 0.63 9.11; H5 1.44 1.81 9.95; C6 0.71 1.12 8.03; O7 0.67 0.08 7.27; C8 0.13 2.36 7.73; H9 0.28 3.17 8.45; C10 -0.67 2.64 6.61; C11 -1.23 4.01 6.37; H12 -1.04 4.69 7.21; H13 -2.31 3.95 6.17; H14 -0.77 4.43 5.46; O15 -0.97 1.76 5.71; C16 -2.27 -3.72 5.44; H17 -2.10 -3.80 6.52; H18 -1.53 -4.36 4.92; H19 -3.27 -4.11 5.16; C20 -2.08 -2.31 4.99; O21 -1.31 -1.57 5.68; C22 -2.78 -1.80 3.80; H23 -3.86 -2.09 3.90; C24 -2.69 -0.29 3.60; C25 -3.41 0.52 4.67; H26 -4.48 0.27 4.62; H27 -3.04 0.30 5.68; H28 -3.30 1.60 4.48; O29 -1.24 0.09 3.52; C30 3.72 2.19 4.89; H31 3.39 3.01 5.54; H32 4.77 1.95 5.08; H33 3.62 2.55 3.85; C34 2.82 1.00 5.08; O35 1.55 1.26 4.98; C36 3.35 -0.27 5.30; H37 4.44 -0.36 5.37; C38 2.62 -1.47 5.34; C39 3.31 -2.78 5.60; H40 3.24 -3.00 6.68; H41 2.80 -3.59 5.06; H42 4.37 -2.75 5.31; O43 1.34 -1.54 5.20; Si(l) -2.54 -2.59 1.95; Si(l) -3.41 0.12 1.82; Si(l) -0.62 0.18 1.90"}, "notes": ["Mo(acac)3* is bound differently on the clean face (Mo to 4 Mo; H to 1 Mo (×3); C to 2 Mo; O to 1 Mo (×5); C to 1 Mo (×5); C to 3 Mo (×2)), so the two faces' values are of unlike states."], "run_times": ["a search for a fragment's layers with the learned potential PET-MAD (137 atoms): 3,176 s on 16 vCPUs (AMD EPYC).", "anneals by molecular dynamics, and relaxations with a learned potential, and not DFT (120 atoms): 84 s on one shared H100.", "relaxations with a learned potential, and not DFT, 2 runs (120 to 163 atoms): 1 to 49 s each on one shared H100.", "rev-vdW-DF2 relaxation of a slab in our DFT code, 10 runs (120 to 163 atoms): 150 to 4,231 s each on 16 vCPUs (AMD EPYC, Intel Xeon).", "rev-vdW-DF2 single point on a slab in our DFT code, with a search for lower electronic states, 2 runs (120 atoms): 283 to 469 s each on 16 vCPUs (AMD EPYC, Intel Xeon).", "a search for a fragment's poses with the learned potential PET-MAD (163 atoms): 2,296 s on 16 vCPUs (AMD EPYC).", "a run of our DFT code that needed more memory (120 atoms): 296 s on 16 vCPUs (Intel Xeon).", "rev-vdW-DF2 single point on a slab in our DFT code, with a search for lower electronic states, 2 runs (120 to 163 atoms): 372 to 638 s each on 32 vCPUs (Intel Xeon).", "r²SCAN+rVV10 single point on a slab in our DFT code, with a search for lower electronic states (120 atoms): 301 s on 16 vCPUs (AMD EPYC).", "optB88-vdW single point on a slab in our DFT code, with a search for lower electronic states (120 atoms): 123 s on 16 vCPUs (AMD EPYC).", "RPBE single point on a slab in our DFT code, with a search for lower electronic states (120 atoms): 168 s on 16 vCPUs (AMD EPYC).", "rev-vdW-DF2 force constants of an adsorbate by finite differences in our DFT code, 8 runs (163 atoms): 2,763 to 7,377 s each on 16 vCPUs (AMD EPYC, Intel Xeon).", "r²SCAN+rVV10 single point on a slab in our DFT code, with a search for lower electronic states (163 atoms): 581 s on 32 vCPUs (Intel Xeon).", "optB88-vdW single point on a slab in our DFT code, with a search for lower electronic states (163 atoms): 248 s on 32 vCPUs (AMD EPYC).", "RPBE single point on a slab in our DFT code, with a search for lower electronic states (163 atoms): 343 s on 32 vCPUs (Intel Xeon)."]}